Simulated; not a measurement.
{"formula": "CaLa2Te3", "space_group": "Immm", "property": "orbital make-up of the electronic states", "method": {"name": "r²SCAN+rVV10, with Löwdin's projections of the states", "program": "our DFT code", "known_error": "In our tests on 61 crystals, our DFT code and VASP agreed within 0.05 eV on a centre and 1 point on a share nine times in ten, but another choice of orbitals often changes a share by 10 to 60% of itself, and typically moves a centre by 0.1 eV, or by 0.3 for an early metal's d and 0.7 for a metal's p."}, "notes": ["Our DFT code projects the states on free atoms' orbitals, made orthogonal by Löwdin's method, and our own script averages over energy, so counts and shares are approximate.", "A shell's centre is the mean energy of the middle 80% of its filled states, over all its element's atoms, and its marks are the means around their 10% and 90% points. Its count includes its share of the bonds, so a formally empty shell has one too.", "Energies are from the Fermi level, and states are counted down to −12 eV, or −17 for La 5d, Te 5s and Te 5p. A shell may have gaps between its marks, so its centre is a mean and needn't be a level. Weight in a distant band can pull a mark far out, and the centre too.", "Densities of states are of both spins, and are converged to about 5%, except beside narrow peaks and in dips. Those at the Fermi level are averaged over about 0.1 eV, so beside a steep edge they take in its tail.", "The rest of the states lies in shells that aren't named, such as most elements' outer s, or in no orbital, as between the atoms. Most metals' empty p shells aren't projected on, so their neighbours' counts and shares take in part of that weight.", "The empty d shell of Ca is projected on for the shares, and not for the counts.", "The d shells of Ca and La are wide enough to take in part of the neighbours' states, so their weight in the filled states and at the Fermi level can be too high.", "The f shell of La is empty in the free atom, so its count is mixed in from other states, and its weight in the filled states and at the Fermi level depends much on the projection.", "These states are calculated without spin–orbit coupling, which would split Te 5p."], "caution": "The crystal's structure or ground state is in some doubt; see the notes after the results.", "values": {"filled_shells": {"La 5d": {"electrons_per_atom": 2.2, "centre_eV": null, "lower_mark_eV": null, "upper_mark_eV": -0.2}, "La 4f": {"electrons_per_atom": 0.2, "centre_eV": -2.25, "lower_mark_eV": -4.2, "upper_mark_eV": -0.1}, "Te 5s": {"electrons_per_atom": 1.7, "centre_eV": -12.24, "lower_mark_eV": -12.5, "upper_mark_eV": -12.0}, "Te 5p": {"electrons_per_atom": 4.7, "centre_eV": -3.93, "lower_mark_eV": -4.9, "upper_mark_eV": -3.2}}, "states_at_the_fermi_level_per_eV_per_atom": 0.5, "mean_states_per_eV_per_atom_in_ranges_from_the_fermi_level": {"−1.5 to 0 eV": 0.22, "−0.3 to 0 eV": 0.46, "0 to 0.3 eV": 0.59, "0 to 1.5 eV": 2.83}, "shares_at_the_fermi_level_percent": {"La 5d": 67, "La 4f": 12, "Ca 3d": 7, "Te 5p": 6, "the rest": 6}, "states_at_the_fermi_level_per_eV_per_atom_of_its_element": {"Ca 3d": 0.22, "La 5d": 1.01, "La 4f": 0.19, "Te 5s": 0.003, "Te 5p": 0.062}}, "structure": {"cell": {"a": 4.502, "b": 6.429, "c": 13.713}, "sites": [["Ca", "2a", 0, 0, 0], ["La", "4i", 0, 0, 0.332], ["Te", "2d", 0.5, 0, 0.5], ["Te", "4j", 0.5, 0, 0.1596]], "relaxed_in": "r²SCAN+rVV10", "starting_structure": "a calculated one from the Alexandria database"}, "ground_state": {"method": "r²SCAN+rVV10", "program": "our DFT code", "energy_above_hull_meV_per_atom": 31, "magnetic_order": "none"}, "notes_on_the_results": {"notes": ["Part of La 5d lies far down, among the s bands, which pull its lower mark down to −8.7 eV, and can pull its centre too, which comes out at −3.06 eV, so neither is given as a value.", "Within 1.5 eV of the Fermi level the density of states, per eV and atom and averaged over about 0.1 eV, is highest (10.03) at +1.40 eV. Unaveraged, it is under 0.002, as in a gap or a very light band, from about −2.48 to −1.28 eV.", "The remaining notes are on the crystal's structure and ground state.", "Another structure of this formula, one from OQMD in space group P-3m1, lies 15 meV per atom below the crystal."]}, "run_times": {"this_property": ["Our DFT code, r²SCAN+rVV10 single point with density of states, 2 runs (6 atoms, 8×8×8 k-mesh, 15×15×15 k-mesh for the density of states): 25 to 30 s each on 16 vCPUs (AMD EPYC).", "Of these, the runs added for the analysis of the shells (methods run: r²SCAN+rVV10) used 8.0 vCPU-minutes.", "Of these, the runs added for the analysis of the Fermi level (methods run: r²SCAN+rVV10) used 6.7 vCPU-minutes.", "A calculation may also rest on runs that weren't added for it."]}}